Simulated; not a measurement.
{"property": "capture of carriers at a defect's level", "host": "α-Al₂O₃", "formula": "Al2O3", "space_group": "R-3c", "defect": "an interstitial C", "symbol": "C_i", "level": "(+1/0)", "method": "Every value is calculated by DFT, and not measured, in our plane-wave PAW DFT code. Each is under its method's name: the screened hybrid HSE06; DD-r²SCAN, which is r²SCAN with a share of 1/ε∞ = 0.322 of unscreened exact exchange; the middle-range hybrid HISS; or plain r²SCAN, whose gap is too narrow. The cell has 190 sites, on r²SCAN's lattice, with one mean-value k-point and smooth cutoffs centred on 510 eV (HSE06 and HISS) and 540 eV (DD-r²SCAN and r²SCAN). Each charge's start came from a search of many sites, shapes and spins in r²SCAN and HSE06. HSE06 relaxed those starts. To find two states that a downhill path joins, one charge's structure is then given the other charge and relaxed. Each method relaxed both states at those spins, and followed each along the line through the minima, with closed shells kept unpolarised. Lower electronic states were searched for at both minima's structures, and not at the other points. The points take a looser SCF tolerance than the default, which moved a test's energy by under 0.2 meV. Where the carrier leaves its orbital on the defect, the difference of the two curves is extended as a straight line. Levels have Kumagai and Oba's correction (Phys. Rev. B 89, 195205), and count from that method's own band edges. The ions beyond the cell are added, as a second vibration that a point charge displaces, to the relaxation energies, Huang–Rhys factors, light, barriers and cross-sections. Cross-sections follow Alkauskas, Yan and Van de Walle (Phys. Rev. B 90, 075202), on each method's anharmonic curves. All take HSE06's electron–phonon coupling with the bands within 26 meV of the edge, uncorrected for the cell's charge, and a point charge's Sommerfeld factor at HSE06's harmonic mean mass. That analysis is by our own code. There is no spin–orbit coupling, dispersion term, vibrational entropy or narrowing of the gap by vibrations.", "lab_check": {"result": "This kind missed most of the marks that were set before it was compared with measurements. Only its levels passed. The figures are HSE06's, mostly for Si, Ge and GaN, and no gate oxide or silicon nitride was checked.", "levels": "Passed in HSE06 and DD-r²SCAN, and missed in the other two. 55 of 57 were found, and missed by 0.13 eV on average (10% of the gap), and by up to 0.67. DD-r²SCAN's missed by 0.13, HISS's by 0.18 and r²SCAN's by 0.28. Differences within a host missed by 0.14 eV, which is 90% of their mean size, though those over 0.2 eV had the right sign in 93% of pairs. The only three in oxides (Ga₂O₃ and ZnO) were all about 0.4 eV too shallow (34 to 71% of their depth). HSE06's gaps of GaN and AlN are 8% too narrow, and the other hybrids' 5 to 16% too wide. Oxides' gaps may be further off.", "relaxation_energies": "Missed. 20 were too large by 0.17 eV on average (53% of the measured mean), as an offset and not a factor, and the other hybrids' were larger still. In GaN about 0.07 eV of that comes from how the measured ones are defined. Changes within a host were good to 28%, and those over 0.1 eV had the right sign in 96% of pairs. Ten phonon energies were 37% too low, largely as they leave out the ions beyond the cell.", "light": "Missed. All 16 energies were too low, by 0.45 eV on average (17%; DD-r²SCAN's missed by 12% and HISS's by 11%) and by up to 1.3 in ZnO, though changes over 0.2 eV within a host all had the right sign. Ten widths in GaN were within 11% on average, but their order was unreliable.", "cross_sections": "Missed badly. 30 of 44 got a value. The 16 that release under three times their relaxation energy were off by a median factor of 10, and by up to 10⁵. The other 14 were off by a median factor of about 6,000, and by up to 10¹⁰ or more, nearly all too low, as were all 7 at attractive centres.", "barriers": "Missed. The cross-sections' own had a value for only 11, which missed by 0.02 eV on average, or as much as their size. Of the 16 classical barriers on the curves, 8 were under 0.1 eV, and the rest were 0.12 to 2.3 eV. So a high barrier or a small cross-section here doesn't show that the real capture is slow."}, "known_error": "A random sample, of 69 levels of 25 defects, was repeated in HSE06 in a cell about twice as large, at one k-point. In gaps over 2 eV the levels moved by 0.3% of the gap on average, the relaxation energies by 1.5% of their mean and the barriers by 5% of theirs. In narrower gaps those were 1.3%, 7% and 27%, the last mostly in a few cases. Cross-sections typically moved under twofold, but at worst by over 10⁵ (in Ge). By the later, fuller set of those repeats, about one in nine distances between the minima, and one in seven Huang–Rhys factors, moved by 10% or more. Searching 26 crossings in all coordinates changed their barriers by about 20% of their mean, and lowered 5 by over 0.1 eV. In a small cell, VASP's HSE06 repeated 172 sums of the two relaxation energies to 0.3% of their mean in the wider gaps, and to 0.5% in the narrower. In one more it ended in another electronic state, and was 55% higher. A barrier that rests on an extended curve is rough. Searching 47 defects again, with three times the random moves, found a state that was over 0.1 eV lower at 5 of their 154 stable charges (3%), all in oxides.", "definitions": "Q is the mass-weighted distance along the straight line from the higher charge's minimum (x = 0) to the lower's (x = 1). A charge's relaxation energy is its energy at the other's structure above its own minimum. Its phonon energy is from the cell's curvature along Q about that minimum, and its Huang–Rhys factor counts the phonons in its relaxation. A barrier on the curves is the least classical energy at which the two states meet, with the carrier at its band's edge. Tunnelling or a crossing off the line can make a real activation energy far lower, and a repulsive centre's field adds to it. Marcus's is (released − λ)²/4λ, for the mean relaxation energy λ, where the two are within twofold. A capture is inverted if it releases more than the final charge's relaxation energy. Light's energies are vertical ones, between the level and that band's edge. They're given where they lie in the gap and both charges keep the carrier on the defect, and don't show that it glows. A width is at half height, for a Gaussian. It takes one vibration along the line for all those in the cell, and so is narrower than they would give wherever soft and stiff ones both take part. A cross-section is for direct capture by many phonons alone, into one final structure, and is the coefficient over √(3kT/m), with the density-of-states mass. It leaves out capture through excited or hydrogen-like states, other vibrations, Auger capture and light, so a real one can be far larger. The carrier is taken to be in its band, though many oxides trap holes by themselves. A host's atom between the sites, with an empty site beside it, has sometimes just swung aside by about 1 Å, with its bonds whole. A small v is a vacancy.", "notes_with_values_in_HSE06_unless_they_name_another_method": ["Some of these results are doubtful; see the notes after them."], "band_gap_eV": {"HSE06": 8.11, "DD-r²SCAN": 10.15, "HISS": 9.45, "r²SCAN": 7.15}, "level_above_valence_band_eV": {"HSE06": 4.31, "DD-r²SCAN": 5.42, "HISS": 4.95, "r²SCAN": 3.5}, "distance_between_the_minima_u½Å": {"HSE06": 5.11, "DD-r²SCAN": 5.23, "HISS": 5.23, "r²SCAN": 5.05}, "longest_move_of_an_atom_Å": {"HSE06": 0.99, "DD-r²SCAN": 1.0, "HISS": 1.0, "r²SCAN": 0.98}, "part_of_each_relaxation_energy_from_ions_beyond_the_cell_eV": 0.39, "states": [{"charge": 1, "net_spin_μB": 1, "structure_in_HSE06": "One C lies between the sites, with 2 O at 1.37 to 1.44 Å and 1 Al at 1.86 Å. Of the host's other atoms, these have drawn apart: Al–O from 1.86 to 2.58 Å and O–Al from 1.97 to 2.65 Å.", "relaxation_energy_eV": {"HSE06": 2.21, "DD-r²SCAN": 2.37, "HISS": 2.44, "r²SCAN": 1.98}, "phonon_energy_meV": {"HSE06": 88, "DD-r²SCAN": 90, "HISS": 93, "r²SCAN": 80}, "Huang_Rhys_factor": {"HSE06": 24.0, "DD-r²SCAN": 26.0, "HISS": 26.0, "r²SCAN": 23.0}}, {"charge": 0, "net_spin_μB": 0, "structure_in_HSE06": "One C lies 0.65 Å from a 4-fold site of O, with 1 O at 1.27 Å and 2 Al at 1.87 to 1.89 Å. Of the host's other atoms, these have drawn apart: Al–O from 1.86 to 2.64 Å.", "relaxation_energy_eV": {"HSE06": 2.98, "DD-r²SCAN": 3.23, "HISS": 3.19, "r²SCAN": 3.02}, "phonon_energy_meV": {"HSE06": 64, "DD-r²SCAN": 68, "HISS": 68, "r²SCAN": 64}, "Huang_Rhys_factor": {"HSE06": 44.0, "DD-r²SCAN": 45.0, "HISS": 45.0, "r²SCAN": 45.0}}], "electron_capture": {"reaction": "C_i(+1) + e⁻ → C_i(0)", "centre": "attractive", "energy_released_eV": {"HSE06": 3.81, "DD-r²SCAN": 4.73, "HISS": 4.49, "r²SCAN": 3.65}, "barrier_rests_on_an_extended_curve_in": "DD-r²SCAN and HISS", "barrier_on_the_curves_eV": {"HSE06": 0.34, "DD-r²SCAN": "0.5 to 0.9, by where the extension begins", "HISS": "0.4 to 0.6, by where the extension begins", "r²SCAN": 0.19}, "Marcus's_barrier_eV": {"HSE06": 0.14, "DD-r²SCAN": 0.33, "HISS": 0.25, "r²SCAN": 0.13}, "emitted_light_eV": {"HSE06": 0.82, "DD-r²SCAN": 1.5, "HISS": 1.3, "r²SCAN": 0.62}, "its_width_at_0_K_eV": {"HSE06": 0.53}, "absorbed_light_that_frees_the_carrier_eV": {"HSE06": 6.02, "DD-r²SCAN": 7.1, "HISS": 6.93, "r²SCAN": 5.63}, "doubts_on_the_cross_section": "With the coupling at C_i(+1) instead, HSE06 gives 7e-18 cm². An attractive centre often captures much faster through its hydrogen-like states.", "direct_multiphonon_cross_section_at_300_K_cm²": {"HSE06": 3.7e-15, "r²SCAN": 2.1e-14}, "in_HSE06": {"coupling_eV_per_u½Å": 0.036, "coupling_taken_at": "C_i(0)", "Sommerfeld_factor_at_300_K": 10.0, "coefficient_at_300_K_cm³_per_s": 7.1e-08, "cross_section_cm²": {"150 K": 6.8e-15, "450 K": 3.2e-15}, "its_activation_energy_near_300_K_eV": -0.02}}, "hole_capture": {"reaction": "C_i(0) + h⁺ → C_i(+1)", "centre": "neutral", "energy_released_eV": {"HSE06": 4.31, "DD-r²SCAN": 5.42, "HISS": 4.95, "r²SCAN": 3.5}, "barrier_on_the_curves_eV": {"HSE06": 2.14, "DD-r²SCAN": "over 2.5", "HISS": "over 2.5", "r²SCAN": 1.15}, "Marcus's_barrier_eV": {"HSE06": 0.28, "DD-r²SCAN": 0.61, "HISS": 0.41, "r²SCAN": 0.1}, "emitted_light_eV": {"HSE06": 2.1, "DD-r²SCAN": 3.05, "HISS": 2.51, "r²SCAN": 1.53}, "its_width_at_0_K_eV": {"HSE06": 0.56, "DD-r²SCAN": 0.58, "HISS": 0.58, "r²SCAN": 0.55}, "absorbed_light_that_frees_the_carrier_eV": {"HSE06": 7.29, "DD-r²SCAN": 8.65, "HISS": 8.14, "r²SCAN": 6.53}, "doubts_on_the_cross_section": "With the coupling at C_i(0) instead, HSE06 gives 3.6e-24 cm².", "direct_multiphonon_cross_section_at_300_K_cm²": {"HSE06": 4.3e-23, "DD-r²SCAN": "under 1e-24", "HISS": "under 1e-24", "r²SCAN": 1.5e-19}, "in_HSE06": {"coupling_eV_per_u½Å": 0.03, "coupling_taken_at": "C_i(+1)", "Sommerfeld_factor_at_300_K": 1.0, "coefficient_at_300_K_cm³_per_s": 3.4e-16, "cross_section_cm²": {"150 K": 4.1e-23, "450 K": 8.8e-23}, "its_activation_energy_near_300_K_eV": 0.02}}, "agreement_between_methods": {"the_level_lies": {"in the gap's upper half": "HSE06, DD-r²SCAN and HISS", "in the gap's lower half": "r²SCAN"}, "the_lower_barrier_on_the_curves_is": {"the electron's": "HSE06 and r²SCAN"}, "the_electron's_capture_is": {"inverted": "HSE06, DD-r²SCAN, HISS and r²SCAN"}, "the_hole's_capture_is": {"inverted": "HSE06, DD-r²SCAN, HISS and r²SCAN"}, "range_of_λ_among_the_hybrids_as_percent_of_its_mean": 8}, "atoms_in_HSE06": {"orbital_that_takes_the_carrier": "By Löwdin's projections at x = 0.44 and one k-point, which can make like atoms differ, it has 61% on C1 (mostly p), 14% on O1 (mostly p) and 8% on O4 (mostly p), and 0% on the half of the atoms that is furthest from the defect.", "bonds_and_near_distances_that_change_most_Å_from_+1_to_0": ["O2–C1 1.442 → 2.780", "Al3–C1 2.497 → 1.893", "O2–Al5 2.650 → 2.053", "Al3–O1 1.851 → 2.354", "O1–Al4 2.025 → 1.755", "Al4–O5 2.111 → 2.291"], "columns": "atom | place at x = 0, in Å from the defect's middle | move to x = 1, in Å | moments at x = 0 and 1, in μB | Bader charges likewise", "nearest_atoms": ["C1 | 0.00 0.00 0.00 | 0.48 0.69 -0.52 | 0.57 0.00 | 0.39 -0.24", "O1 | 1.27 0.18 -0.46 | 0.12 -0.34 -0.28 | 0.10 0.00 | -1.53 -1.50", "O2 | 0.03 -0.85 1.16 | -0.02 -0.31 0.34 | 0.07 0.00 | -1.50 -1.72", "Al1 | -1.10 0.29 -1.47 | 0.01 0.07 -0.01 | 0.04 0.00 | 2.56 2.54", "Al2 | 1.91 -1.10 0.75 | -0.14 -0.07 0.01 | 0.01 0.00 | 2.58 2.59", "O3 | -1.90 -1.23 -0.65 | 0.13 0.12 0.05 | 0.02 0.00 | -1.72 -1.73", "O4 | 0.18 1.75 1.64 | -0.08 0.03 0.08 | 0.05 0.00 | -1.71 -1.71", "Al3 | 1.70 1.79 0.34 | -0.08 0.11 0.04 | 0.02 0.00 | 2.59 2.55", "Al4 | 1.59 -1.14 -1.97 | -0.03 -0.11 -0.14 | 0.01 0.00 | 2.59 2.58", "O5 | 3.19 -1.17 -0.58 | 0.06 -0.08 0.03 | 0.00 0.00 | -1.72 -1.70", "Al5 | -0.85 -2.56 2.98 | 0.08 0.10 -0.10 | 0.00 0.00 | 2.58 2.59"]}, "curves_in_HSE06": {"columns": "x | Q in u½Å | the cell's energy in eV above its own minimum, of C_i(+1) | of C_i(0). Brackets mark a point that the curve leaves out, as one charge's electrons are changing their state there or before it, and a dash one that wasn't obtained.", "points": ["-0.26 | -1.34 | 2.654 | 6.157", "-0.21 | -1.05 | 1.444 | 4.726", "-0.15 | -0.75 | 0.626 | 3.685", "-0.10 | -0.53 | 0.287 | 3.201", "0.00 | 0.00 | 0.000 | 2.586", "0.11 | 0.57 | 0.187 | 2.433", "0.22 | 1.14 | 0.549 | 2.409", "0.33 | 1.70 | 0.895 | 2.291", "0.44 | 2.27 | 1.148 | 2.011", "0.56 | 2.84 | 1.299 | 1.588", "0.67 | 3.41 | 1.371 | 1.074", "0.78 | 3.98 | 1.421 | 0.556", "0.89 | 4.55 | 1.539 | 0.156", "1.00 | 5.11 | 1.815 | 0.000", "1.11 | 5.67 | 2.299 | 0.169", "1.20 | 6.14 | 2.918 | 0.608", "1.30 | 6.67 | 3.809 | 1.397", "1.41 | 7.23 | 5.014 | 2.588"]}, "repeats": {"HSE06_in_80_sites_at_one_k_point": {"level_above_valence_band_eV": 4.37, "distance_u½Å": 4.98, "relaxation_energies_eV": [2.24, 2.95], "barriers_eV": {"electron": 0.26, "hole": 1.75}, "sum_of_that_cell's_own_two_relaxation_energies_at_those_structures_eV": {"HSE06 in our DFT code": 4.135, "HSE06 in VASP 6.6.1, at 600 eV": 4.143, "the RPA on HSE06's orbitals, in our DFT code, for which one k-point is rough, above all in a narrow gap": 4.293}}, "HSE06_in_380_sites_at_one_k_point": {"level_above_valence_band_eV": 4.31, "distance_u½Å": 5.19, "relaxation_energies_eV": [2.21, 2.98], "barriers_eV": {"electron": 0.41, "hole": "over 2.5"}, "cross_sections_at_300_K_cm²": {"electron": 2.1e-15, "hole": 3.2e-24}}}, "host_crystal": {"primitive_cell_Å": ["-4.7596 0.0000 0.0000", "2.3798 -4.1219 0.0000", "-2.3798 1.3740 4.3321"], "supercell_matrix": [[-2, -3, -1], [0, 2, -1], [3, 0, -1]], "nearest_image_Å": 12.7, "means_over_directions_in_r²SCAN": {"optical_permittivity": 3.1, "static_permittivity": 10.1, "mean_longitudinal_optical_phonon_meV": 108}, "masses_of_one_band_and_valley_in_HSE06": {"electron": {"density_of_states": 0.38, "harmonic_mean": 0.38}, "hole": {"density_of_states": 2.1, "harmonic_mean": 0.9}}}, "notes_on_the_results": {"notes_with_values_in_HSE06_unless_they_name_another_method": ["C_i(+1) is never the lowest charge (a negative U), by at least 0.06 eV: +2 and 0 are equal at 4.09 eV from the valence band's edge.", "This C_i(0) lies 0.28 eV above the lowest that was found at that charge, and so is metastable. The level between the two charges' lowest states is at 4.03 eV from the valence band's edge.", "In HSE06, DD-r²SCAN, HISS and r²SCAN an atom moves by over 0.6 Å, so one straight vibration describes the change only roughly.", "In DD-r²SCAN and HISS the bound on the hole's barrier holds only on this straight line. Two parabolas with the mean relaxation energy would cross at under half that height, so a bent path may be far lower.", "In DD-r²SCAN and HISS the curves leave out one or more points at or between the minima, from where the energy or slope breaks from their trend, so barriers beyond that are less sure."]}, "run_times": ["HSE06 relaxation and search for lower electronic states in our DFT code, 3 runs (191 atoms): 17 to 45 s each on one H200.", "HSE06 relaxation and search for lower electronic states in our DFT code (191 atoms): 25 s on one H100.", "HSE06 in our DFT code: both charges' relaxations, the points of both curves, and the searches for lower electronic states, 3 runs (81 to 381 atoms): 132 to 498 s each on one H200.", "HSE06 relaxation of the perfect supercell, and band edges in the primitive cell, in our DFT code, 3 runs (80 to 380 atoms): 9 to 22 s each on one H200.", "HSE06 electron–phonon couplings with the band edges in our DFT code, 2 runs (191 to 381 atoms): 101 to 349 s each on one H200.", "DD-r²SCAN in our DFT code: both charges' relaxations, the points of both curves, and the searches for lower electronic states (191 atoms): 276 s on one H200.", "DD-r²SCAN relaxation of the perfect supercell, and band edges in the primitive cell, in our DFT code (190 atoms): 14 s on one H200.", "HISS in our DFT code: both charges' relaxations, the points of both curves, and the searches for lower electronic states (191 atoms): 224 s on one H200.", "HISS relaxation of the perfect supercell, and band edges in the primitive cell, in our DFT code (190 atoms): 28 s on one H200.", "r²SCAN in our DFT code: both charges' relaxations, the points of both curves, and the searches for lower electronic states (191 atoms): 891 s on 32 vCPUs (AMD EPYC).", "r²SCAN relaxation of the perfect supercell, and band edges in the primitive cell, in our DFT code (190 atoms): 12 s on 32 vCPUs (AMD EPYC).", "two points in the RPA on HSE06's orbitals in our DFT code, in the small cell, 2 runs (81 atoms): 70 to 130 s each on one H200."]}